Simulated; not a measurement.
{"formula": "Mg6TiO8", "space_group": "Fm-3m", "property": "point defect", "of": {"defect": "Ti vacancy"}, "method": {"name": "r²SCAN supercell at one k-point, searched from several starting structures in PBEsol, corrected for its size, and set against HSE06's band edges", "program": "VASP 6.6.1, with our DFT code for the band edges and the permittivity, and pydefect 0.10.1 for the correction", "known_error": "This sort of defect wasn't checked systematically, but donors' levels deeper than 0.1 eV were 0.4 eV from measured ones on average, and anion vacancies' 0.6 eV, and localised holes were up to 0.8 eV too deep; formation energies were 0.5 eV off for Schottky and Frenkel pairs, nearly all in halides, and a like calculation of neutral oxygen vacancies was 0.8 eV off."}, "notes": ["At a charge of −2 or above, the vacancy's holes can bond the anions around it in many ways. So further starting structures brought those anions together, or moved one towards the empty site. The most promising new structures, if any, were also relaxed in r²SCAN, and count where it finds them clearly lower. A still lower one isn't ruled out.", "The remaining notes are on the crystal's structure and ground state.", "In a wide-gap oxide of Ti, V, Nb, Ta, Mo or W, the gap in r²SCAN is typically 0 to 15% below the measured edge of absorption, by our tests."], "caution": "Some of these results are doubtful; see the notes after them.", "structure": {"cell": {"a": 8.427}, "sites": [["Mg", "24d", 0, 0.25, 0.25], ["Ti", "4a", 0, 0, 0], ["O", "8c", 0.25, 0.25, 0.25], ["O", "24e", 0.2319, 0, 0]], "relaxed_in": "r²SCAN", "starting_structure": "a calculated one, made by putting other elements into a structure from the Materials Project or the Crystallography Open Database and relaxing it with the learned potential PET-OMat"}, "values": {"host_band_gap_eV": 5.47, "stable_charges": [-2, -3, -4], "further_charges_may_be_stable": true, "transition_levels": [{"charges": "-2/-3", "above_valence_band_eV": null, "below_conduction_band_eV": null}, {"charges": "-3/-4", "above_valence_band_eV": 3.88, "below_conduction_band_eV": 1.59, "kind": "hole localised at the defect"}], "formation_energy_with_fermi_level_at_valence_band_top_eV": {"-2": null, "-3": 13.32, "-4": 17.21}, "formation_energy_with_fermi_level_in_mid_gap_eV": null, "growth_for_these_energies": {"favours_the_defect": "most", "chemical_potentials_from_elements_at_0_K_eV": {"Ti": -8.06}, "in_equilibrium_with": ["the phases into which the crystal would decompose, in its place", "O₂ gas at 1000 K and 1 bar", "solid MgO from the Materials Project", "solid MgTiO₃ from the Materials Project"]}, "opposite_growth": {"chemical_potentials_from_elements_at_0_K_eV": {"Ti": -0.96}, "in_equilibrium_with": ["the phases into which the crystal would decompose, in its place", "solid MgO from the Materials Project", "solid MgTiO₃ from the Materials Project", "solid TiO from the Materials Project"], "adds_to_formation_energy_eV": 7.1}, "unpaired_electrons": {"-2": 2, "-3": 1, "-4": 0}}, "ground_state": {"method": "r²SCAN", "program": "our DFT code", "energy_above_hull_meV_per_atom": 32, "magnetic_order": "none"}, "notes_on_the_results": {"notes": ["Charges from +2 to −4 were calculated, in a supercell of 90 atoms whose images lie 10.3 Å apart. There, at one mean-value k-point, away from Γ, VASP relaxed 50 defect structures with PBEsol, and then, with r²SCAN, the best at each charge that the defect held. A relaxation stops, often at its first step in the second functional, once it is predicted to gain under 4 meV more in the first or 8 meV in the second, and that gain is counted. One that runs out of steps may have up to 50 meV left. The size correction (after Kumagai and Oba) uses a static permittivity of 11.9.", "Aligned by the mean electrostatic potential, HSE06's valence-band top lies 0.80 eV below r²SCAN's, and its conduction-band bottom 0.55 eV above r²SCAN's, whose gap is 4.12 eV with the supercell's settings. Unless it is said below, a deep level stays put while those edges move, so its depth changes by that edge's shift.", "At the level (−3/−4) the hole is localised on a single O (one with 4 Mg neighbours). Its energy is taken from the orbital that it empties, in the distorted cell with that orbital filled, since r²SCAN would spread it out, and moves with the valence-band top from r²SCAN to HSE06.", "At a charge of −4, its 6 nearest O (at first 1.95 Å away) move about 0.25 Å outwards. At a charge of −2, with two unpaired electrons and 91% of the atoms' spin on six O, its 6 nearest O (at first 1.95 Å away) move about 0.2 Å outwards. At a charge of −1, with three unpaired electrons and 90% of the atoms' spin on six O, its 6 nearest O (at first 1.95 Å away) move about 0.15 Å outwards. At a charge of 0, with four unpaired electrons and 90% of the atoms' spin on six O, its 6 nearest O (at first 1.95 Å away) move about 0.1 Å outwards. At a charge of +1, with five unpaired electrons and 90% of the atoms' spin on six O, its 6 nearest O (at first 1.95 Å away) move about 0.1 Å outwards. At a charge of −3 the defect has the localised hole. 82% of its orbital is on one O. The O's 4 bonds to Mg, of 2.00 Å, lengthen by 0.12 Å.", "At a charge of +2 it or the atoms near it can rearrange, but the best such structure that was found misses being stable by 0.56 eV where it comes nearest: one O atom nearby moves 2.3 Å, into the empty site, and then has 1 O at 1.40 Å.", "These energies put the crystal 32 meV per atom above its competing phases of other formulas, so it is taken as level with them, which narrows the chemical potentials' range or fixes them.", "The following capture's numbers are only for information, and aren't settled, since the energy of one of its two charges isn't. At a charge of −1 the defect can capture an electron from the conduction-band bottom, which frees 3.12 eV. The atoms then move, by 0.8 amu^½ Å in mass-weighted distance, and give 0.64 eV to phonons, so the emission peaks at 2.48 eV. Of that relaxation, 0.42 eV is the correction for the cell's size, mostly for the ions' polarisation beyond it. The motion and its forces are only those within the cell. By the forces that set off that motion, the phonons' mean energy is 64 meV, and so the Huang–Rhys factor is 10.0. That makes the band 0.48 eV wide at half its height in the cold, and 0.52 eV at 300 K. The two states' parabolas cross 2.4 eV up, which is the classical barrier to capture without light. Any error in HSE06's gap passes into these energies.", "At a charge of −2 the second hole comes out 1.14 eV less deep than the first, but from plain r²SCAN, which tends to spread such carriers. So that charge may well lie lower, and its energy and levels aren't settled. That charge may be the lowest in mid-gap, so the energy there isn't settled. With the Fermi level at the conduction-band bottom, Mg on Ti's site and a distant vacancy of Mg together cost 3.6 eV less, so there this vacancy may turn into such a pair. By this method a hole also traps itself in the perfect crystal, by 0.58 eV, so no more than the rest of its depth binds it to the defect. Whether a charge more positive than −2 is stable isn't known, since that turns on an energy that this method can't give.", "These numbers aren't settled, and are only for information. With the Fermi level at the valence-band top, the formation energy came out at 5.58 eV at a charge of +2, 5.02 eV at +1, 6.34 eV at 0, 8.23 eV at −1 and 10.58 eV at −2. Counted from the valence-band top, the runs put the level (+1/0) at 1.32 eV, the level (0/−1) at 1.89 eV, the level (−1/−2) at 2.35 eV and the level (−2/−3) at 2.75 eV. In mid-gap the formation energy came out at 5.11 eV.", "O₂ is taken as no richer than at 1000 K and 1 bar, and all else is at 0 K. With the Fermi level less than 1.17 eV below the conduction-band bottom its energy is below zero, so it would form until it had pushed the Fermi level back.", "The size correction reaches 3.5 eV, so the energy at a charge of −4 is less sure. Each charge's spin was chosen at a k-point that splits degenerate levels, and in PBEsol unless another came close there, so a higher one may be the true one. Only the nearest neighbours are listed, so longer bonds may be left out. In such a compound of Ti, HSE06's gap may be too wide as well as too narrow, and the levels' depths err with it. The edges' error also passes into the formation energies of charged states, and of those with a shallow or localised carrier."]}, "run_times": {"this_property": ["Our DFT code, r²SCAN single point (15 atoms, 4×4×4 k-mesh): 7 s on 4 vCPUs (AMD EPYC).", "Our DFT code, HSE06 single point with band energies (15 atoms, 4×4×4 k-mesh, bands at 1 k-point): 16 s on 16 vCPUs (AMD EPYC).", "Our DFT code, r²SCAN single point with band energies (15 atoms, 5×5×5 k-mesh, bands at 4 k-points): 6 s on 4 vCPUs (AMD EPYC).", "Our DFT code, r²SCAN DFPT Γ-point phonons, permittivity and Born charges with their ground state (15 atoms, 4×4×4 k-mesh, further k-points of its own for the field's response): 20 s on 16 vCPUs (AMD EPYC).", "pydefect, finite-size charge corrections, 56 runs: 2 to 3 s each on 4 vCPUs, summing to 2.1 min.", "Its runs, timed or not, include those on the perfect crystal, and any on an element, but not those behind its hull of competing phases."]}}